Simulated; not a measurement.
{"property": "capture of carriers at a defect's level", "host": "crystalline InGaZnO₄, with Ga and Zn ordered in rows", "formula": "InGaZnO4", "space_group": "P2/m", "defect": "Si on a site of Ga next to an interstitial F", "symbol": "Si_Ga–F_i", "level": "(+1/0)", "series": ["Capture at the levels of Si_Ga–F_i in crystalline InGaZnO₄, with Ga and Zn ordered in rows", "Capture at the (+1/0) level of Si_Ga in crystalline InGaZnO₄, with Ga and Zn ordered in rows, alone and with a neighbouring defect", "Capture at the (+1/0) level of F_i in crystalline InGaZnO₄, with Ga and Zn ordered in rows, alone and with a neighbouring defect"], "method": "Every value is calculated by DFT, and not measured, in our plane-wave PAW DFT code. Each is under its method's name: the screened hybrid HSE06; DD-r²SCAN, which is r²SCAN with a share of 1/ε∞ = 0.247 of unscreened exact exchange; the middle-range hybrid HISS; or plain r²SCAN, whose gap is too narrow. The cell has 168 sites, on r²SCAN's lattice, with one mean-value k-point and smooth cutoffs centred on 510 eV (HSE06 and HISS) and 570 eV (DD-r²SCAN and r²SCAN). Each charge's start came from a search of many sites, shapes and spins in r²SCAN and HSE06, on an earlier build. HSE06 relaxed those starts. To find two states that a downhill path joins, one charge's structure is then given the other charge and relaxed. Each method relaxed both states at those spins, and followed each along the line through the minima, with closed shells kept unpolarised. Lower electronic states were searched for at both minima's structures, and not at the other points. The points take a looser SCF tolerance than the default, which moved a test's energy by under 0.2 meV. Where the carrier leaves its orbital on the defect, the difference of the two curves is extended as a straight line. Levels have Kumagai and Oba's correction (Phys. Rev. B 89, 195205), and count from that method's own band edges. The ions beyond the cell are added, as a second vibration that a point charge displaces, to the relaxation energies, Huang–Rhys factors, light, barriers and cross-sections. Cross-sections follow Alkauskas, Yan and Van de Walle (Phys. Rev. B 90, 075202), on each method's anharmonic curves. All take HSE06's electron–phonon coupling with the bands within 26 meV of the edge, uncorrected for the cell's charge, and a point charge's Sommerfeld factor at HSE06's harmonic mean mass. That analysis is by our own code. There is no spin–orbit coupling, dispersion term, vibrational entropy or narrowing of the gap by vibrations.", "lab_check": {"result": "This kind missed most of the marks that were set before it was compared with measurements. Only its levels passed. The figures are HSE06's, mostly for Si, Ge and GaN, and no gate oxide or silicon nitride was checked.", "levels": "Passed in HSE06 and DD-r²SCAN, and missed in the other two. 55 of 57 were found, and missed by 0.13 eV on average (10% of the gap), and by up to 0.67. DD-r²SCAN's missed by 0.13, HISS's by 0.18 and r²SCAN's by 0.28. Differences within a host missed by 0.14 eV, which is 90% of their mean size, though those over 0.2 eV had the right sign in 93% of pairs. The only three in oxides (Ga₂O₃ and ZnO) were all about 0.4 eV too shallow (34 to 71% of their depth). HSE06's gaps of GaN and AlN are 8% too narrow, and the other hybrids' 5 to 16% too wide. Oxides' gaps may be further off.", "relaxation_energies": "Missed. 20 were too large by 0.17 eV on average (53% of the measured mean), as an offset and not a factor, and the other hybrids' were larger still. In GaN about 0.07 eV of that comes from how the measured ones are defined. Changes within a host were good to 28%, and those over 0.1 eV had the right sign in 96% of pairs. Ten phonon energies were 37% too low, largely as they leave out the ions beyond the cell.", "light": "Missed. All 16 energies were too low, by 0.45 eV on average (17%; DD-r²SCAN's missed by 12% and HISS's by 11%) and by up to 1.3 in ZnO, though changes over 0.2 eV within a host all had the right sign. Ten widths in GaN were within 11% on average, but their order was unreliable.", "cross_sections": "Missed badly. 30 of 44 got a value. The 16 that release under three times their relaxation energy were off by a median factor of 10, and by up to 10⁵. The other 14 were off by a median factor of about 6,000, and by up to 10¹⁰ or more, nearly all too low, as were all 7 at attractive centres.", "barriers": "Missed. The cross-sections' own had a value for only 11, which missed by 0.02 eV on average, or as much as their size. Of the 16 classical barriers on the curves, 8 were under 0.1 eV, and the rest were 0.12 to 2.3 eV. So a high barrier or a small cross-section here doesn't show that the real capture is slow."}, "known_error": "A random sample, of 69 levels of 25 defects, was repeated in HSE06 in a cell about twice as large, at one k-point. In gaps over 2 eV the levels moved by 0.3% of the gap on average, the relaxation energies by 1.5% of their mean and the barriers by 5% of theirs. In narrower gaps those were 1.3%, 7% and 27%, the last mostly in a few cases. Cross-sections typically moved under twofold, but at worst by over 10⁵ (in Ge). By the later, fuller set of those repeats, about one in nine distances between the minima, and one in seven Huang–Rhys factors, moved by 10% or more. Searching 26 crossings in all coordinates changed their barriers by about 20% of their mean, and lowered 5 by over 0.1 eV. In a small cell, VASP's HSE06 repeated 172 sums of the two relaxation energies to 0.3% of their mean in the wider gaps, and to 0.5% in the narrower. In one more it ended in another electronic state, and was 55% higher. A barrier that rests on an extended curve is rough. Searching 61 defects again, with three times the random moves, found a lower state at 7 of their 183 stable charges (4%).", "definitions": "Q is the mass-weighted distance along the straight line from the higher charge's minimum (x = 0) to the lower's (x = 1). A charge's relaxation energy is its energy at the other's structure above its own minimum. Its phonon energy is from the cell's curvature along Q about that minimum, and its Huang–Rhys factor counts the phonons in its relaxation. A barrier on the curves is the least classical energy at which the two states meet, with the carrier at its band's edge. Tunnelling or a crossing off the line can make a real activation energy far lower, and a repulsive centre's field adds to it. Marcus's is (released − λ)²/4λ, for the mean relaxation energy λ, where the two are within twofold. A capture is inverted if it releases more than the final charge's relaxation energy. Light's energies are vertical ones, between the level and that band's edge. They're given where they lie in the gap and both charges keep the carrier on the defect, and don't show that it glows. A width is at half height, for a Gaussian. It takes one vibration along the line for all those in the cell, and so is narrower than they would give wherever soft and stiff ones both take part. A cross-section is for direct capture by many phonons alone, into one final structure, and is the coefficient over √(3kT/m), with the density-of-states mass. It leaves out capture through excited or hydrogen-like states, other vibrations, Auger capture and light, so a real one can be far larger. The carrier is taken to be in its band, though many oxides trap holes by themselves. A host's atom between the sites, with an empty site beside it, has sometimes just swung aside by about 1 Å, with its bonds whole. A small v is a vacancy.", "notes_with_values_in_HSE06_unless_they_name_another_method": ["Some of these results are doubtful; see the notes after them."], "band_gap_eV": {"HSE06": 3.02, "DD-r²SCAN": 4.08, "HISS": 4.04, "r²SCAN": 1.79}, "level_above_valence_band_eV": {"HSE06": 0.63, "DD-r²SCAN": 1.34, "HISS": 1.25, "r²SCAN": -0.13}, "distance_between_the_minima_u½Å": {"HSE06": 7.55, "DD-r²SCAN": 7.68, "HISS": 7.77, "r²SCAN": 7.6}, "longest_move_of_an_atom_Å": {"HSE06": 0.76, "DD-r²SCAN": 0.73, "HISS": 0.75, "r²SCAN": 0.78}, "part_of_each_relaxation_energy_from_ions_beyond_the_cell_eV": 0.26, "states": [{"charge": 1, "net_spin_μB": 1, "structure_in_HSE06": "One F lies between the sites, with 1 Ga at 1.84 Å, 2 Zn at 1.95 to 2.25 Å and 1 O at 2.29 Å. One Si lies on a 5-fold site of Ga, with 4 O at 1.63 to 1.68 Å. Those two atoms are 3.64 Å apart. Of the host's other atoms, these have drawn apart: Ga–O from 1.89 to 3.06 Å.", "relaxation_is_a_rough_one_from_an_extended_curve_in": "HSE06 and r²SCAN", "relaxation_energy_eV": {"HSE06": 1.08, "DD-r²SCAN": 1.35, "HISS": 1.53, "r²SCAN": 0.57}, "phonon_energy_meV": {"HSE06": 18, "DD-r²SCAN": 20, "HISS": 20, "r²SCAN": 16}, "Huang_Rhys_factor": {"HSE06": 49.0, "DD-r²SCAN": 59.0, "HISS": 66.0, "r²SCAN": 23.0}}, {"charge": 0, "net_spin_μB": 0, "structure_in_HSE06": "One F lies between the sites, with 2 Zn at 1.96 to 1.97 Å, 1 Ga at 1.97 Å and 6 O at 2.35 to 2.46 Å. One Si lies on a 5-fold site of Ga, with 5 O at 1.67 to 1.88 Å. Those two atoms are 3.69 Å apart.", "relaxation_energy_eV": {"HSE06": 2.04, "DD-r²SCAN": 2.02, "HISS": 2.08, "r²SCAN": 1.41}, "phonon_energy_meV": {"HSE06": 34, "DD-r²SCAN": 33, "HISS": 34, "r²SCAN": 33}, "Huang_Rhys_factor": {"HSE06": 56.0, "DD-r²SCAN": 56.0, "HISS": 58.0, "r²SCAN": 38.0}}], "electron_capture": {"reaction": "Si_Ga–F_i(+1) + e⁻ → Si_Ga–F_i(0)", "centre": "attractive", "energy_released_eV": {"HSE06": 2.39, "DD-r²SCAN": 2.74, "HISS": 2.8, "r²SCAN": 1.92}, "barrier_on_the_curves_eV": {"HSE06": 0.04}, "Marcus's_barrier_eV": {"HSE06": 0.11, "DD-r²SCAN": 0.17, "HISS": 0.14}, "emitted_light_eV": {"HSE06": 0.35, "DD-r²SCAN": 0.72, "HISS": 0.72, "r²SCAN": 0.51}, "its_width_at_0_K_eV": {"DD-r²SCAN": 0.41, "HISS": 0.41, "r²SCAN": 0.35}, "doubts_on_the_cross_section": "In HSE06, DD-r²SCAN, HISS and r²SCAN the curves cross close to the minimum at which the coupling was taken, where a coupling that is linear in the move vanishes, so the cross-section may be off tenfold or more, mostly by being too small. An attractive centre often captures much faster through its hydrogen-like states.", "direct_multiphonon_cross_section_at_300_K_cm²": {"HSE06": 7.2e-16, "DD-r²SCAN": 3.9e-17, "HISS": 4.1e-17, "r²SCAN": 9e-17}, "its_range_among_the_hybrids_in_decades": 1.3, "in_HSE06": {"coupling_eV_per_u½Å": 0.022, "coupling_taken_at": "Si_Ga–F_i(+1)", "Sommerfeld_factor_at_300_K": 6.9, "coefficient_at_300_K_cm³_per_s": 1.7e-08, "cross_section_cm²": {"150 K": 6.8e-16, "450 K": 7e-16}, "its_activation_energy_near_300_K_eV": 0.0}}, "hole_capture": {"reaction": "Si_Ga–F_i(0) + h⁺ → Si_Ga–F_i(+1)", "centre": "neutral", "energy_released_eV": {"HSE06": 0.63, "DD-r²SCAN": 1.34, "HISS": 1.25, "r²SCAN": -0.13}, "barrier_rests_on_an_extended_curve_in": "HSE06, DD-r²SCAN and r²SCAN", "barrier_on_the_curves_eV": {"DD-r²SCAN": 0.0, "HISS": 0.04}, "Marcus's_barrier_eV": {"HSE06": 0.14, "DD-r²SCAN": 0.02, "HISS": 0.04}, "absorbed_light_that_frees_the_carrier_eV": {"HSE06": 2.67, "DD-r²SCAN": 3.36, "HISS": 3.33, "r²SCAN": 1.28}, "doubts_on_the_cross_section": "A value over 2.1e-14 cm² passes what s-wave scattering allows at 300 K, so it only shows that the capture is very fast.", "direct_multiphonon_cross_section_at_300_K_cm²": {"HSE06": 1.1e-15, "DD-r²SCAN": 4e-14, "HISS": 1.3e-14, "r²SCAN": 1.8e-19}, "its_range_among_the_hybrids_in_decades": 1.6, "in_HSE06": {"coupling_eV_per_u½Å": 0.012, "coupling_taken_at": "Si_Ga–F_i(+1)", "Sommerfeld_factor_at_300_K": 1.0, "coefficient_at_300_K_cm³_per_s": 8.6e-09, "cross_section_cm²": {"150 K": 2.1e-16, "450 K": 2.2e-15}, "its_activation_energy_near_300_K_eV": 0.05}}, "agreement_between_methods": {"the_level_lies": {"in the gap's lower half": "HSE06, DD-r²SCAN and HISS", "outside the gap": "r²SCAN"}, "the_lower_barrier_on_the_curves_is": {"the electron's": "HSE06 and r²SCAN", "the hole's": "DD-r²SCAN and HISS"}, "the_electron's_capture_is": {"inverted": "HSE06, DD-r²SCAN, HISS and r²SCAN"}, "the_hole's_capture_is": {"not inverted": "HSE06, DD-r²SCAN, HISS and r²SCAN"}, "range_of_λ_among_the_hybrids_as_percent_of_its_mean": 15}, "atoms_in_HSE06": {"orbital_that_takes_the_carrier": "By Löwdin's projections at x = 0.43 and one k-point, which can make like atoms differ, it has 51% on O5 (mostly p) and 29% on O10 (mostly p), and 5% on the half of the atoms that is furthest from the defect.", "bonds_and_near_distances_that_change_most_Å_from_+1_to_0": ["Ga1–O5 3.062 → 1.989", "O7–Si1 2.571 → 1.880", "O5–O10 2.25 → 2.62", "Ga2–O10 2.571 → 2.249", "Zn2–F1 2.251 → 1.967", "Zn1–O5 2.305 → 2.086", "Zn1–O7 1.950 → 2.157"], "columns": "atom | place at x = 0, in Å from the defect's middle | move to x = 1, in Å | moments at x = 0 and 1, in μB | Bader charges likewise", "nearest_atoms": ["F1 | -1.07 -0.42 -1.41 | 0.44 -0.14 -0.56 | 0.03 0.00 | -0.78 -0.80", "Si1 | 1.07 0.42 1.41 | 0.01 0.02 -0.27 | 0.00 0.00 | 3.29 3.29", "O1 | 2.47 1.21 1.11 | 0.06 0.06 0.08 | 0.00 0.00 | -1.54 -1.53", "O2 | -0.29 1.28 1.02 | -0.10 0.01 -0.01 | 0.00 0.00 | -1.53 -1.51", "O3 | 1.07 -1.21 1.01 | 0.02 -0.07 0.00 | 0.00 0.00 | -1.53 -1.51", "O4 | 1.01 0.37 3.09 | -0.02 0.00 -0.13 | 0.00 0.00 | -1.51 -1.45", "Ga1 | -2.23 -1.84 -1.36 | -0.01 0.35 0.03 | 0.00 0.00 | 2.02 2.04", "Zn1 | -0.47 1.44 -1.45 | -0.20 -0.11 0.03 | 0.02 0.00 | 1.40 1.40", "Zn2 | 0.94 -1.43 -1.44 | 0.05 -0.10 0.03 | 0.00 0.00 | 1.40 1.40", "O5 | -2.58 1.11 -0.60 | 0.08 -0.66 -0.37 | 0.59 0.00 | -0.94 -1.33", "O6 | -0.60 -2.75 -1.06 | -0.09 0.06 0.08 | 0.00 0.00 | -1.33 -1.33", "O7 | 1.22 0.49 -1.16 | -0.01 0.02 0.42 | 0.00 0.00 | -1.33 -1.43", "O8 | -2.36 -1.62 -3.27 | -0.04 0.03 -0.02 | 0.00 0.00 | -1.32 -1.31", "O9 | -0.70 1.35 -3.42 | 0.02 0.06 -0.01 | 0.00 0.00 | -1.30 -1.29", "Ga2 | -4.13 1.50 -1.48 | 0.08 -0.14 0.14 | 0.01 0.00 | 1.96 1.98", "O10 | -4.04 1.34 1.09 | -0.04 0.01 -0.17 | 0.30 0.00 | -1.17 -1.34"]}, "curves_in_HSE06": {"columns": "x | Q in u½Å | the cell's energy in eV above its own minimum, of Si_Ga–F_i(+1) | of Si_Ga–F_i(0). Brackets mark a point that the curve leaves out, as one charge's electrons are changing their state there or before it, and a dash one that wasn't obtained.", "points": ["-0.87 | -6.57 | 2.608 | 5.863", "-0.66 | -5.00 | 1.417 | 4.433", "-0.46 | -3.48 | 0.629 | 3.342", "-0.28 | -2.11 | 0.209 | 2.592", "0.00 | 0.00 | 0.000 | 1.777", "0.14 | 1.08 | 0.040 | 1.462", "0.29 | 2.16 | 0.137 | 1.178", "0.43 | 3.23 | 0.261 | 0.901", "0.57 | 4.31 | 0.390 | 0.620", "0.71 | 5.39 | 0.510 | 0.344", "0.86 | 6.47 | 0.623 | 0.109", "1.00 | 7.55 | (0.719) | 0.000", "1.17 | 8.85 | (1.001) | 0.283", "1.24 | 9.37 | – | 0.636", "1.33 | 10.06 | – | 1.461", "1.41 | 10.67 | – | 2.675"]}, "host_crystal": {"primitive_cell_Å": ["6.6346 0.0248 0.0275", "-1.6479 2.8543 0.0000", "1.6985 0.9806 8.6074"], "supercell_matrix": [[-2, -3, 1], [0, 3, -1], [-1, -3, -1]], "nearest_image_Å": 13.2, "means_over_directions_in_r²SCAN": {"optical_permittivity": 4.05, "static_permittivity": 11.9, "mean_longitudinal_optical_phonon_meV": 70}, "masses_of_one_band_and_valley_in_HSE06": {"electron": {"density_of_states": 0.25, "harmonic_mean": 0.25}, "hole": {"density_of_states": 2.1, "harmonic_mean": 1.7}}}, "notes_on_the_results": {"notes_with_values_in_HSE06_unless_they_name_another_method": ["The search for starts, in HSE06 or r²SCAN, met a state well under its own lowest Si_Ga–F_i(+1), at this charge or another, in which the host had rearranged further or another defect had formed. That state wasn't taken as a start.", "This Si_Ga–F_i(0) lies 0.05 eV above the lowest that was found at that charge. The level between the two charges' lowest states is at 0.58 eV from the valence band's edge.", "The search for starts, in HSE06 or r²SCAN, met a state well under its own lowest Si_Ga–F_i(0), at this charge or another, in which the host had rearranged further or another defect had formed. That state wasn't taken as a start.", "In HSE06, DD-r²SCAN, HISS and r²SCAN an atom moves by over 0.6 Å, so one straight vibration describes the change only roughly.", "In DD-r²SCAN the carrier changes its orbital on the defect between the minima. The curves keep to one orbital, so barriers beyond that change are less sure.", "In r²SCAN the level lies outside the gap, so one of the two charges would give up its carrier to a band."]}, "run_times": ["HSE06 relaxation and search for lower electronic states in our DFT code, 3 runs (169 atoms): 32 to 43 s each on one H100.", "HSE06 in our DFT code: both charges' relaxations, the points of both curves, and the searches for lower electronic states (169 atoms): 308 s on one H100.", "HSE06 relaxation of the perfect supercell, and band edges in the primitive cell, in our DFT code (168 atoms): 20 s on one H200.", "HSE06 electron–phonon couplings with the band edges in our DFT code (169 atoms): 161 s on one H100.", "DD-r²SCAN in our DFT code: both charges' relaxations, the points of both curves, and the searches for lower electronic states (169 atoms): 499 s on one H100.", "DD-r²SCAN relaxation of the perfect supercell, and band edges in the primitive cell, in our DFT code (168 atoms): 20 s on one H200.", "HISS in our DFT code: both charges' relaxations, the points of both curves, and the searches for lower electronic states (169 atoms): 377 s on one H100.", "HISS relaxation of the perfect supercell, and band edges in the primitive cell, in our DFT code (168 atoms): 41 s on one H200.", "r²SCAN in our DFT code: both charges' relaxations, the points of both curves, and the searches for lower electronic states (169 atoms): 1,272 s on 32 vCPUs (AMD EPYC 9755).", "r²SCAN relaxation of the perfect supercell, and band edges in the primitive cell, in our DFT code (168 atoms): 36 s on 32 vCPUs (AMD EPYC)."]}